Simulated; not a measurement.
{"formula": "C4H6N11NaO2", "space_group": "C2/c", "property": "band gap", "method": {"name": "HSE06, without phonons or spin–orbit coupling, but for the values that name the coupling", "program": "dft"}, "notes": ["HSE06's band edges were sought on its k-mesh, at points where the ground state's bands lie at or near their edges, and where its own levels pointed to a narrower gap. So a place that symmetry doesn't fix is usually taken from those bands, and is only rough.", "Coordinates of k are in the reciprocal axes of the conventional cell."], "values": {"band_gap_eV": 4.15, "gap_type": "indirect, but nearly direct", "valence_top_at": "zone-boundary point k = (1, 0, 0)", "conduction_bottom_at": "near k = (0.36, 0, 0.26)", "least_direct_gap_eV": 4.16, "least_direct_gap_at": "zone-boundary point k = (1, 0, 0)", "band_gap_with_spin_orbit_eV": 4.15}, "structure": {"cell": {"a": 16.09, "b": 9.096, "c": 6.927, "beta": 106.01}, "sites": [["Na", "4e", 0, 0.0707, 0.25], ["C", "8f", 0.0578, 0.4394, 0.3556], ["C", "8f", 0.1983, 0.4683, 0.6122], ["O", "8f", 0.0748, 0.1132, 0.9842], ["N", "4e", 0, 0.3441, 0.25], ["N", "8f", 0.039, 0.419, 0.8219], ["N", "8f", 0.132, 0.3906, 0.4981], ["N", "8f", 0.1421, 0.2483, 0.5548], ["N", "8f", 0.2125, 0.2429, 0.6984], ["N", "8f", 0.2492, 0.3775, 0.739], ["H", "8f", 0.0666, 0.2147, 0.9364], ["H", "8f", 0.1354, 0.1073, 0.0611], ["H", "8f", 0.208, 0.4152, 0.1028]], "relaxed_in": "r²SCAN+rVV10", "starting_structure": "a measured one from the Crystallography Open Database"}, "ground_state": {"method": "r²SCAN+rVV10", "program": "dft", "energy_above_hull_meV_per_atom": 284, "band_gap_eV": 3.27, "magnetic_order": "none"}, "notes_on_the_results": {"notes": ["Spin–orbit coupling doesn't change the gap in r²SCAN on this structure, and so is taken not to change HSE06's.", "The remaining notes are on the crystal's structure and ground state.", "Its volume ends 5% smaller than in the measured structure from which it began. The calculation leaves out thermal and zero-point expansion."], "on_the_method": {"known_error": "In our tests on crystals other than halides to which it gave 4 to 6 eV, HSE06 missed 14 measured band gaps by 0.4 eV on average, nearly always too narrow, and 28 edges of absorption by as much, either way."}}, "run_times": {"this_property": ["HSE06 single point with band energies (48 atoms, 12 k-points, bands at 4 k-points): 40 s on 16 vCPUs (AMD EPYC).", "r²SCAN single point, 2 runs (48 atoms): 9 s (24 k-points) and 16 s (80 k-points) on 16 vCPUs (AMD EPYC).", "r²SCAN single point with band energies, 3 runs (48 atoms, 24 k-points): from 11 s (bands at 26 k-points) to 20 s (bands at 64 k-points) on 16 vCPUs (AMD EPYC), summing to 42 s.", "r²SCAN+SOC single point with band energies (48 atoms, 24 k-points, with a search for the band edges over many further k-points): 30 s on 16 vCPUs (AMD EPYC).", "Together these used 37 vCPU-minutes.", "Of these, the runs added for a study of the band edges with spin–orbit coupling (methods run: r²SCAN, r²SCAN+SOC) used 26 vCPU-minutes.", "A calculation may also rest on runs that weren't added for it."]}}